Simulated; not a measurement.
{"formula": "InCrMo2O8", "space_group": "P-3m1", "property": "band gap", "method": {"name": "HSE06, without phonons or spin–orbit coupling", "program": "dft", "known_error": "In our tests on 44 magnetic insulators of 3d metals, HSE06 missed the measured gap, mostly an edge of absorption, by 0.7 eV on average, and was usually too wide."}, "notes": ["Whether the gap is direct is judged in the zone of the magnetic cell, which is twice as large as the crystal's primitive cell and folds its bands.", "Excitations within a partly filled d shell can absorb light far below this gap.", "HSE06 with spin–orbit coupling isn't set up here for magnets.", "Spin–orbit coupling, which is left out, may change this gap.", "The remaining notes are on the crystal's structure and ground state.", "r²SCAN+U can choose the wrong magnetic order, or give one to a crystal that really has none."], "values": {"band_gap_eV": 3.47, "gap_type": "indirect", "least_direct_gap_eV": 3.52, "band_gap_with_spin_orbit_eV": null, "sizes_of_the_largest_moments_within_atomic_spheres_μB": {"Cr": 2.4}}, "structure": {"cell": {"a": 5.669, "c": 7.193}, "sites": [["In", "1a", 0, 0, 0], ["Cr", "1b", 0, 0, 0.5], ["Mo", "2d", "1/3", "2/3", 0.2629], ["O", "2d", "1/3", "2/3", 0.0234], ["O", "6i", 0.1608, 0.8392, 0.3389]], "relaxed_in": "r²SCAN+U (U = 1 eV on Cr and 2.7 eV on Mo)", "starting_structure": "a calculated one from the Open Quantum Materials Database"}, "ground_state": {"method": "r²SCAN+U", "program": "dft", "energy_above_hull_meV_per_atom": 168, "band_gap_eV": 2.67, "magnetic_order": "antiferromagnetic"}, "run_times": {"this_property": ["HSE06 single point with band energies (24 atoms, 30 k-points, bands at 7 k-points, spin-polarised): 61 s on 16 vCPUs (AMD EPYC)."]}}